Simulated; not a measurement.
{"material": "amorphous Ge₃₂Sn₁₁Se₂₉Te₂₈", "family": "selector and phase-change alloys", "design": {"base": "Ge", "second": "Te", "second_percent": 28, "third": "Se", "third_percent": 29, "fourth": "Sn", "fourth_percent": 11}, "nominal_atomic_percent": {"Ge": 32.0, "Se": 29.0, "Sn": 11.0, "Te": 28.0}, "method": "One cell of this glass, which learned potentials quenched from the melt and DFT then relaxed. One cell's values scatter about the glass's. The melts were cooled under a load, which was chosen to bring six trial glasses near their measured densities. So fast a quench leaves more disorder than a real glass has, and the composition may really crystallise or unmix. The cells were relaxed in r²SCAN+rVV10 at one k-point, without spin, first by VASP and then more tightly by our DFT code, which moved this cell's atoms by up to 0.76 Å. The density, the neighbours, the spectrum and HSE06's levels are our DFT code's, of the cells as it left them. The moduli, the formation energy and any dielectric constant are VASP's, of the cells as VASP had left them. A cell counts as relaxed if no force is over 0.15 eV/Å. A learned potential proposes how the ions follow a strain or a field, and directions in which it slides are pinned. That can leave one cell's modulus a fifth too high. The moduli are Voigt's averages, an upper bound. Neighbours are counted within 0.4 Å of the sum of their covalent radii but not across four-membered rings, and their means are over the atoms. The mean bond length averages each kind of bond's median. The formation energy is from the elements' crystals and molecules, whose runs had their own cutoff and k-meshes, with no correction. The electrons' responses are plain r²SCAN's. The spectrum is our DFT code's, of independent electrons on a 2×2×2 mesh, with the empty bands raised by HSE06's shift. Tauc's line is fitted where α is 100,000 to 400,000 per cm. The index is at 1550 nm, from that spectrum alone. The index leaves out the defects' absorption, below the Tauc gap or under 0.25 eV in r²SCAN. From that cut up to the foot of the range of Tauc's fit, or to 0.2 eV above the cut if that is higher, ε₂ is capped by a curve of Tauc's form, (1 − cut/E)², which is scaled to meet the spectrum there, so that ε₂ falls to zero with no step. That shape is a choice. The cut, and the share of ε₂ that the cap keeps, are the whole glass's. A nearly gapless cell's index can be a fifth from the others'. In plain r²SCAN this cell's gap is 0.47 eV at Γ, but 0.29 eV on the spectrum's mesh, so a gap at Γ overstates its band gap.", "check_against_measurements": {"summary": "Against measurements on chalcogenide films and glasses, this method's mean error, and its root-mean-square error in a change, were: density 3% low and 4% (32 cases, and 1 with no value); Young's modulus 14% low and 20% (32 cases); index 7% high and 11% (18 cases); dielectric constant κ 4% high and 24% (8 cases, and 2 with no value); Tauc gap 22% low and 29% (27 cases). Over amorphous materials of all sorts, they were 1% high and 2% for 50 bond lengths, and 1% high and 13% for 53 coordination numbers. Between like materials the Tauc gap did no better than predicting no change. There were too few cases to judge dielectric constant κ. No formation energy or thermal conductivity was compared. The check didn't have the cap on the spectrum, or our DFT code's relaxation, spectra and levels, so the errors with those are untested.", "properties": {"density": {"bar": "met", "least_change_taken_as_resolved": "10%"}, "Young's modulus": {"bar": "missed, with an error in a change of 20%, against a bar of 13% and 44% for predicting no change", "least_change_taken_as_resolved": "22%"}, "refractive index": {"bar": "missed, with an error in a change of 11%, against a bar of 3.5% and 22% for predicting no change", "least_change_taken_as_resolved": "13%"}, "mean bond length": {"bar": "missed, with an error in a change of 2.7% among films, against a bar of 2% and 22% for predicting no change", "least_change_taken_as_resolved": "4%"}, "mean coordination number": {"bar": "missed, with an error in a change of 13% (15% among films), against a bar of 10% and 69% for predicting no change", "least_change_taken_as_resolved": "17%"}}, "failed": {"Tauc gap, between like materials": "an error in a change of 29%, against a bar of 9% and 24% for predicting no change"}}, "atoms_in_the_cell": {"Ge": 32, "Se": 29, "Sn": 11, "Te": 28}, "density_g_per_cm3": 5.25, "youngs_modulus_gpa": null, "mean_coordination": 2.9, "mean_bond_length_angstrom": 2.62, "formation_energy_ev_per_atom": -0.113, "refractive_index": 3.876, "tauc_gap_ev": null, "bulk_modulus_gpa": null, "shear_modulus_gpa": null, "hse06_gap_between_levels_at_gamma_ev": 0.681, "failures": ["It gave no response to a field. As VASP had left it, its gap in r²SCAN is under 0.25 eV, which is too narrow for a finite field."], "structure_from_the_learned_potential": {"cubic_cell_side_angstrom": 14.328, "positions_angstrom": {"Ge": [[5.416, 0.946, 12.619], [14.304, 13.315, 8.292], [3.315, 10.593, 8.869], [10.268, 9.791, 9.942], [7.423, 3.185, 0.683], [1.432, 11.916, 9.841], [6.402, 3.157, 7.161], [5.115, 14.192, 8.804], [3.848, 3.129, 10.216], [0.805, 0.611, 12.819], [12.276, 14.125, 2.361], [12.226, 10.147, 8.357], [10.742, 5.085, 7.505], [0.386, 11.259, 13.536], [7.404, 13.659, 0.956], [3.724, 13.252, 1.793], [9.813, 11.481, 2.566], [13.168, 5.715, 7.786], [12.264, 11.703, 5.178], [12.827, 5.113, 4.34], [6.746, 8.417, 10.742], [13.992, 0.828, 6.558], [5.692, 4.049, 3.761], [9.19, 4.962, 4.236], [7.268, 0.427, 3.238], [11.053, 3.98, 1.069], [1.426, 5.64, 2.068], [3.12, 5.444, 6.393], [0.518, 14.088, 2.674], [11.702, 2.762, 12.404], [4.882, 8.579, 5.406], [0.513, 8.201, 0.56]], "Se": [[11.252, 3.677, 5.473], [13.185, 13.311, 13.795], [9.57, 3.636, 8.916], [7.721, 0.95, 13.517], [5.408, 6.315, 5.762], [4.505, 12.225, 7.541], [8.802, 12.643, 4.314], [5.171, 6.315, 12.529], [11.94, 12.717, 8.58], [14.298, 10.924, 6.1], [13.058, 3.976, 10.901], [0.377, 5.901, 14.254], [10.587, 0.944, 11.361], [10.094, 11.444, 11.78], [6.899, 0.753, 7.532], [12.285, 11.5, 2.735], [13.335, 6.94, 5.741], [3.162, 1.215, 8.929], [6.739, 9.888, 5.853], [6.066, 2.781, 10.987], [9.512, 12.609, 0.518], [14.166, 0.583, 10.245], [5.623, 2.112, 2.109], [4.34, 9.517, 10.752], [3.748, 5.296, 1.774], [4.232, 9.175, 3.205], [0.191, 3.81, 7.628], [7.73, 3.054, 5.14], [12.959, 9.395, 14.218]], "Sn": [[5.127, 7.64, 0.671], [2.395, 11.598, 5.134], [2.772, 7.196, 11.53], [8.666, 13.004, 9.87], [12.492, 2.276, 8.782], [6.507, 10.803, 3.366], [9.193, 7.807, 14.327], [4.716, 3.945, 13.677], [12.205, 13.131, 11.296], [12.488, 6.604, 11.835], [7.378, 5.359, 8.74]], "Te": [[5.013, 13.463, 4.078], [0.522, 3.686, 3.544], [13.105, 2.569, 0.288], [4.101, 2.964, 5.811], [2.717, 8.84, 7.002], [13.973, 10.489, 11.024], [0.77, 7.929, 3.13], [7.877, 10.29, 8.986], [9.009, 9.027, 2.677], [5.358, 12.074, 0.16], [2.662, 9.236, 13.876], [1.593, 11.688, 2.184], [2.258, 1.028, 1.102], [10.551, 10.112, 6.186], [13.918, 7.537, 9.412], [5.957, 13.096, 11.024], [9.529, 2.396, 2.411], [2.237, 3.427, 12.207], [1.713, 0.301, 4.988], [3.912, 5.441, 9.016], [9.033, 6.773, 6.561], [11.564, 6.198, 2.329], [7.447, 6.057, 1.84], [9.881, 7.34, 10.713], [7.138, 9.535, 13.194], [2.524, 13.011, 11.991], [9.846, 4.465, 13.135], [11.815, 14.296, 5.223]]}}, "structure_relaxed_by_dft": {"cubic_cell_side_angstrom": 14.427, "positions_angstrom": {"Ge": [[5.546, 1.149, 12.716], [14.359, 12.873, 7.829], [3.429, 10.752, 8.964], [10.26, 9.725, 9.891], [7.555, 3.22, 0.846], [1.419, 11.968, 9.778], [6.488, 3.253, 7.402], [5.219, 14.38, 9.0], [4.102, 3.315, 10.325], [0.718, 0.487, 12.741], [12.272, 14.251, 2.472], [12.256, 9.958, 8.304], [10.869, 5.063, 7.589], [0.392, 11.112, 13.384], [7.394, 13.808, 1.022], [3.666, 13.577, 1.912], [9.795, 11.506, 2.492], [13.305, 5.604, 7.884], [12.223, 11.742, 5.117], [12.896, 5.23, 4.333], [6.654, 8.578, 10.822], [13.944, 0.663, 6.703], [5.935, 4.066, 3.959], [9.19, 4.856, 4.415], [7.378, 0.411, 3.356], [11.162, 3.92, 1.099], [1.472, 5.63, 2.112], [3.226, 5.616, 6.379], [0.452, 14.35, 2.848], [11.782, 2.638, 12.483], [4.84, 8.825, 5.492], [0.658, 8.279, 0.609]], "Se": [[11.31, 3.765, 5.459], [13.396, 13.166, 13.692], [9.699, 3.528, 8.928], [7.812, 1.12, 13.777], [5.43, 6.57, 5.715], [4.624, 12.435, 7.701], [8.802, 12.719, 4.243], [5.215, 6.375, 12.575], [12.014, 12.515, 8.51], [14.361, 11.109, 6.006], [13.116, 3.917, 11.001], [0.569, 5.992, 14.321], [10.683, 0.753, 11.501], [10.2, 11.452, 11.692], [6.948, 0.812, 7.663], [12.305, 11.595, 2.689], [13.452, 6.944, 5.878], [3.315, 1.383, 9.134], [6.697, 10.173, 5.801], [6.308, 2.949, 11.095], [9.373, 12.586, 0.423], [14.281, 0.382, 10.317], [5.721, 2.245, 2.225], [4.29, 9.562, 10.81], [3.815, 5.454, 1.915], [4.012, 9.508, 3.367], [0.102, 3.623, 7.579], [7.862, 2.955, 5.387], [13.171, 9.415, 14.278]], "Sn": [[5.17, 7.923, 0.299], [2.677, 11.611, 4.976], [2.613, 6.692, 11.569], [8.784, 13.076, 9.845], [12.625, 2.1, 8.88], [6.444, 11.033, 3.29], [9.196, 7.913, 14.403], [4.755, 4.127, 14.025], [12.36, 13.088, 11.194], [12.461, 6.421, 12.033], [7.699, 5.409, 9.104]], "Te": [[4.983, 13.702, 4.185], [0.475, 3.703, 3.577], [13.209, 2.498, 0.266], [4.204, 3.11, 5.885], [2.693, 9.073, 7.093], [14.065, 10.439, 10.914], [0.714, 7.911, 3.175], [7.846, 10.35, 9.055], [8.937, 9.051, 2.673], [5.197, 12.523, 0.123], [2.737, 9.539, 14.055], [1.535, 11.997, 2.183], [2.217, 1.236, 1.313], [10.632, 9.994, 6.071], [14.155, 7.203, 9.701], [6.166, 13.329, 11.205], [9.614, 2.375, 2.531], [2.375, 3.644, 12.256], [1.612, 0.444, 5.157], [4.05, 5.639, 9.102], [9.061, 6.728, 6.749], [11.698, 6.238, 2.226], [7.24, 6.342, 1.599], [9.887, 7.292, 10.826], [7.13, 9.707, 13.297], [2.55, 13.065, 11.918], [9.93, 4.353, 13.235], [11.8, 14.369, 5.23]]}}, "structure_as_vasp_had_left_it": {"cubic_cell_side_angstrom": 14.398, "positions_angstrom": {"Ge": [[5.504, 1.078, 12.676], [0.112, 13.371, 8.337], [3.409, 10.688, 8.966], [10.375, 9.777, 9.866], [7.497, 3.222, 0.786], [1.491, 11.92, 9.966], [6.464, 3.214, 7.338], [5.195, 14.313, 8.96], [4.021, 3.267, 10.298], [0.764, 0.496, 12.902], [12.166, 14.22, 2.356], [12.39, 10.096, 8.257], [10.831, 5.082, 7.558], [0.37, 11.141, 13.522], [7.391, 13.774, 1.01], [3.667, 13.409, 1.86], [9.76, 11.47, 2.488], [13.283, 5.581, 7.845], [12.284, 11.788, 5.084], [12.882, 5.216, 4.317], [6.813, 8.481, 10.794], [13.9, 0.861, 6.608], [5.864, 4.077, 3.9], [9.17, 4.914, 4.392], [7.298, 0.457, 3.318], [11.075, 4.004, 1.118], [1.479, 5.604, 2.068], [3.181, 5.571, 6.384], [0.403, 14.259, 2.712], [11.72, 2.677, 12.514], [4.766, 8.806, 5.436], [0.598, 8.193, 0.547]], "Se": [[11.282, 3.77, 5.439], [13.302, 13.285, 13.792], [9.692, 3.499, 8.873], [7.784, 1.082, 13.702], [5.368, 6.548, 5.677], [4.556, 12.379, 7.66], [8.75, 12.699, 4.222], [5.31, 6.354, 12.567], [12.152, 12.658, 8.571], [14.335, 11.038, 5.951], [13.078, 3.881, 10.976], [0.466, 5.888, 14.295], [10.675, 0.837, 11.383], [10.173, 11.432, 11.728], [6.928, 0.781, 7.621], [12.246, 11.549, 2.659], [13.484, 6.922, 5.846], [3.266, 1.31, 9.108], [6.649, 10.111, 5.836], [6.24, 2.877, 11.048], [9.402, 12.608, 0.432], [14.259, 0.493, 10.344], [5.663, 2.223, 2.17], [4.399, 9.448, 10.744], [3.819, 5.371, 1.842], [4.099, 9.47, 3.253], [0.052, 3.53, 7.584], [7.826, 2.976, 5.324], [13.053, 9.311, 14.253]], "Sn": [[5.21, 7.845, 0.433], [2.423, 11.71, 5.07], [2.784, 6.942, 11.553], [8.786, 13.033, 9.849], [12.366, 2.056, 8.997], [6.427, 11.012, 3.36], [9.27, 7.913, 14.357], [4.753, 4.074, 13.885], [12.333, 13.057, 11.294], [12.504, 6.453, 11.984], [7.569, 5.322, 9.056]], "Te": [[4.968, 13.632, 4.146], [0.475, 3.678, 3.537], [13.121, 2.526, 0.337], [4.171, 3.06, 5.863], [2.616, 9.059, 7.06], [14.055, 10.404, 11.01], [0.8, 7.901, 3.133], [7.923, 10.306, 9.014], [8.835, 9.015, 2.656], [5.285, 12.293, 0.162], [2.675, 9.31, 13.844], [1.502, 11.869, 2.142], [2.232, 1.112, 1.151], [10.617, 10.172, 6.131], [14.171, 7.206, 9.635], [6.131, 13.225, 11.157], [9.551, 2.393, 2.492], [2.337, 3.65, 12.236], [1.583, 0.416, 5.028], [4.092, 5.579, 9.051], [8.978, 6.717, 6.74], [11.659, 6.296, 2.275], [7.413, 6.211, 1.605], [9.976, 7.315, 10.735], [7.185, 9.659, 13.244], [2.583, 13.009, 12.116], [9.882, 4.43, 13.203], [11.722, 14.39, 5.147]]}}, "notes_on_the_results": {"why_null": "Values of tauc_gap_ev that aren't known to be sound are left out. Values of youngs_modulus_gpa, bulk_modulus_gpa and shear_modulus_gpa that aren't known to be sound are left out."}, "run_times": ["melt and quench on a learned NEP in LAMMPS, and an anneal on PET-MAD-S 1.6, 6 runs (100 atoms): 744 to 1,258 s each on 4 vCPUs (AMD EPYC, Intel Xeon).", "r²SCAN+rVV10 relaxation in our DFT code, 6 runs (100 atoms): 69 to 343 s each on 8 vCPUs (AMD EPYC).", "r²SCAN optical spectrum and HSE06 levels in our DFT code, 6 runs (100 atoms): 115 to 201 s each on 16 vCPUs (AMD EPYC, Intel Xeon)."]}